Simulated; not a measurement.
{"series": "CH3I* → CH3* + I*, on the clean faces of conductors", "what_changes": "the face", "about": "These values are gathered from the members' own records, and the series may have further members that aren't given here. A pair of members is compared in the methods that have both. The methods disagree on it if two put it in opposite orders, each by more than any stated margin, and it's otherwise too close to tell if one is within that margin. Signs are counted likewise. A percentage is null where the mean size is within the margin. Agreement between methods doesn't show that they're right.", "quantities": [{"quantity": "the reaction's energy, in eV", "methods_and_checks": ["Plane-wave PAW DFT. rev-vdW-DF2 made the structures and vibrations, from starts that learned potentials proposed, and r²SCAN+rVV10, optB88-vdW and RPBE are single points on those structures. optB88-vdW is close kin to rev-vdW-DF2, so their agreement shows little, and RPBE has no dispersion, so it binds large fragments too weakly. A star marks what is adsorbed. Each fragment is alone in its cell on a clean face, where a film that grows is crowded and rough. Energies are electronic, with no zero-point energy unless they say so. Against 9 binding energies of H, O and small molecules on Ru, Rh and Ir, derived from measurements, the mean absolute error was 0.33 eV (29% of the mean size) in rev-vdW-DF2, 0.49 (43%) in r²SCAN+rVV10, 0.33 (29%) in optB88-vdW and 0.29 (25%) in RPBE. In rev-vdW-DF2, all of them were too strong. RPBE's error is mostly that of NH₃ and two alkanes, which it binds too weakly or not at all. In rev-vdW-DF2, 7 differences between them of over 0.2 eV (0.61 on average) were 25% off, and 100% had the right sign. So rev-vdW-DF2 missed our pass mark (0.2 eV and 25%, with differences under 50% off and 85% right in sign). Trends between faces are barely tested. No measured case had a halogen, a precursor or a large ligand, or was on Mo or a compound."], "members": [{"member": "Al₃Sc(111)", "rev-vdW-DF2": -1.53, "r²SCAN+rVV10": -1.68, "optB88-vdW": -1.53, "RPBE": -1.27}, {"member": "Al₃Ta(110)", "rev-vdW-DF2": -1.62, "r²SCAN+rVV10": -1.65, "optB88-vdW": -1.69, "RPBE": -1.59}, {"member": "Al₃Ti(110)", "rev-vdW-DF2": -1.28, "r²SCAN+rVV10": -1.35, "optB88-vdW": -1.34, "RPBE": -1.23}, {"member": "C49-TiSi₂(021)", "rev-vdW-DF2": -2.04, "r²SCAN+rVV10": -2.32, "optB88-vdW": -1.99, "RPBE": -1.78}, {"member": "C54-TiSi₂(111)", "rev-vdW-DF2": -1.14, "r²SCAN+rVV10": -1.24, "optB88-vdW": -1.12, "RPBE": -1.1}, {"member": "C54-TiSi₂(131)", "rev-vdW-DF2": -1.51, "r²SCAN+rVV10": -1.64, "optB88-vdW": -1.55, "RPBE": -1.37}, {"member": "Co(0001)", "rev-vdW-DF2": -1.64, "r²SCAN+rVV10": -1.86, "optB88-vdW": -1.55, "RPBE": -1.31}, {"member": "CoAl(110)", "rev-vdW-DF2": -1.65, "r²SCAN+rVV10": -1.85, "optB88-vdW": -1.59, "RPBE": -1.42}, {"member": "CoSi(100)", "rev-vdW-DF2": -1.04, "r²SCAN+rVV10": -1.21, "optB88-vdW": -1.02, "RPBE": -0.93}, {"member": "CoSi₂(110)", "rev-vdW-DF2": -1.18, "r²SCAN+rVV10": -1.43, "optB88-vdW": -1.14, "RPBE": -0.96}, {"member": "CoSi₂(111)", "rev-vdW-DF2": -1.49, "r²SCAN+rVV10": -1.61, "optB88-vdW": -1.51, "RPBE": -1.41}, {"member": "CsCl-type RuSi(110)", "rev-vdW-DF2": -0.8, "r²SCAN+rVV10": -0.81, "optB88-vdW": -0.77, "RPBE": -0.64}, {"member": "Cu(111)", "rev-vdW-DF2": -0.98, "r²SCAN+rVV10": -1.35, "optB88-vdW": -0.91, "RPBE": -0.73}, {"member": "D0₂₃-ZrAl₃(110)", "rev-vdW-DF2": -1.86, "r²SCAN+rVV10": -1.98, "optB88-vdW": -1.89, "RPBE": -1.8}, {"member": "HfSi(210)", "rev-vdW-DF2": -0.99, "r²SCAN+rVV10": -1.08, "optB88-vdW": -0.98, "RPBE": -0.73}, {"member": "Ir(111)", "rev-vdW-DF2": -1.36, "r²SCAN+rVV10": -1.54, "optB88-vdW": -1.29, "RPBE": -1.12}, {"member": "IrAl(110)", "rev-vdW-DF2": -1.13, "r²SCAN+rVV10": -1.22, "optB88-vdW": -1.08, "RPBE": -0.98}, {"member": "IrSi(011)", "rev-vdW-DF2": -1.69, "r²SCAN+rVV10": -1.96, "optB88-vdW": -1.7, "RPBE": -1.79}, {"member": "MnP-type RhSi(011)", "rev-vdW-DF2": -1.59, "r²SCAN+rVV10": -1.74, "optB88-vdW": -1.6, "RPBE": -1.47}, {"member": "Mo(110)", "rev-vdW-DF2": -2.24, "r²SCAN+rVV10": -2.47, "optB88-vdW": -2.17, "RPBE": -1.93}, {"member": "Mo(111)", "rev-vdW-DF2": -2.15, "r²SCAN+rVV10": -2.41, "optB88-vdW": -2.17, "RPBE": -1.98}, {"member": "Mo(321)", "rev-vdW-DF2": -2.38, "r²SCAN+rVV10": -2.67, "optB88-vdW": -2.34, "RPBE": -2.23}, {"member": "Mo₃Si(110)", "rev-vdW-DF2": -1.15, "r²SCAN+rVV10": -1.2, "optB88-vdW": -1.17, "RPBE": -1.11}, {"member": "Mo₅Si₃(110)", "rev-vdW-DF2": -1.62, "r²SCAN+rVV10": -1.69, "optB88-vdW": -1.63, "RPBE": -1.46}, {"member": "NbSi₂(10-12)", "rev-vdW-DF2": -1.75, "r²SCAN+rVV10": -1.97, "optB88-vdW": -1.71, "RPBE": -1.54}, {"member": "Ni(111)", "rev-vdW-DF2": -1.48, "r²SCAN+rVV10": -1.82, "optB88-vdW": -1.39, "RPBE": -1.15}, {"member": "NiAl(100)", "rev-vdW-DF2": -2.38, "r²SCAN+rVV10": -2.62, "optB88-vdW": -2.44, "RPBE": -2.28}, {"member": "NiAl(110)", "rev-vdW-DF2": -1.0, "r²SCAN+rVV10": -1.31, "optB88-vdW": -0.91, "RPBE": -0.69}, {"member": "NiSi(010)", "rev-vdW-DF2": -1.8, "r²SCAN+rVV10": -2.09, "optB88-vdW": -1.77, "RPBE": -1.62}, {"member": "NiSi(111)", "rev-vdW-DF2": -2.17, "r²SCAN+rVV10": -2.43, "optB88-vdW": -2.19, "RPBE": -2.12}, {"member": "NiSi₂(111)", "rev-vdW-DF2": -1.91, "r²SCAN+rVV10": -2.18, "optB88-vdW": -1.92, "RPBE": -1.79}, {"member": "Ni₂Al₃(10-11)", "rev-vdW-DF2": -2.38, "r²SCAN+rVV10": -2.63, "optB88-vdW": -2.44, "RPBE": -2.33}, {"member": "Pt(111)", "rev-vdW-DF2": -1.28, "r²SCAN+rVV10": -1.53, "optB88-vdW": -1.2, "RPBE": -1.01}, {"member": "PtSi(011)", "rev-vdW-DF2": -2.28, "r²SCAN+rVV10": -2.6, "optB88-vdW": -2.28, "RPBE": -2.31}, {"member": "Rh(111)", "rev-vdW-DF2": -1.4, "r²SCAN+rVV10": -1.64, "optB88-vdW": -1.28, "RPBE": -1.06}, {"member": "RhAl(110)", "rev-vdW-DF2": -1.21, "r²SCAN+rVV10": -1.43, "optB88-vdW": -1.12, "RPBE": -0.94}, {"member": "Ru(0001)", "rev-vdW-DF2": -1.96, "r²SCAN+rVV10": -2.18, "optB88-vdW": -1.84, "RPBE": -1.63}, {"member": "ScSi(010)", "rev-vdW-DF2": -2.32, "r²SCAN+rVV10": -2.57, "optB88-vdW": -2.42, "RPBE": -2.29}, {"member": "TaSi₂(10-12)", "note": "I* moves an atom of the slab by 1.39 Å, so it doesn't simply lie on the face as that was cut.", "rev-vdW-DF2": -1.69, "r²SCAN+rVV10": -1.89, "optB88-vdW": -1.66, "RPBE": -1.29}, {"member": "TiN(100)", "rev-vdW-DF2": -1.34, "r²SCAN+rVV10": -1.76, "optB88-vdW": -1.46, "RPBE": -1.46}, {"member": "TiSi(210)", "rev-vdW-DF2": -0.93, "r²SCAN+rVV10": -0.95, "optB88-vdW": -0.87, "RPBE": -0.53}, {"member": "Ti₅Si₃(0001)", "note": "CH3I* has no spin in r²SCAN+rVV10, which would make the slab a stronger magnet. Its energy includes rev-vdW-DF2's change with spin less the clean slab's, of -0.01 eV. CH3I* had the program's warning on its electronic state: unconfirmed state. CH3* has no spin in r²SCAN+rVV10, which would make the slab a stronger magnet. Its energy includes rev-vdW-DF2's change with spin less the clean slab's, of -0.03 eV. CH3* had the program's warning on its electronic state: unconfirmed state. I* has no spin in r²SCAN+rVV10, which would make the slab a stronger magnet. Its energy includes rev-vdW-DF2's change with spin less the clean slab's, of -0.03 eV. I* had the program's warning on its electronic state: unconfirmed state.", "rev-vdW-DF2": -3.14, "r²SCAN+rVV10": -3.35, "optB88-vdW": -3.09, "RPBE": -2.73}, {"member": "W(110)", "rev-vdW-DF2": -2.19, "r²SCAN+rVV10": -2.48, "optB88-vdW": -2.08, "RPBE": -1.9}, {"member": "ZrSi₂(021)", "rev-vdW-DF2": -2.17, "r²SCAN+rVV10": -2.45, "optB88-vdW": -2.12, "RPBE": -1.93}, {"member": "hexagonal MoSi₂(10-11)", "note": "I* moves an atom of the slab by 0.85 Å, so it doesn't simply lie on the face as that was cut.", "rev-vdW-DF2": -1.73, "r²SCAN+rVV10": -2.02, "optB88-vdW": -1.68, "RPBE": -1.49}, {"member": "tetragonal MoSi₂(110)", "rev-vdW-DF2": -0.97, "r²SCAN+rVV10": -1.03, "optB88-vdW": -0.99, "RPBE": -0.79}, {"member": "tetragonal MoSi₂(112)", "rev-vdW-DF2": -2.1, "r²SCAN+rVV10": -2.3, "optB88-vdW": -2.12, "RPBE": -2.12}, {"member": "tetragonal WSi₂(112)", "rev-vdW-DF2": -2.19, "r²SCAN+rVV10": -2.4, "optB88-vdW": -2.21, "RPBE": -2.21}, {"member": "β-Mo₂N(001)", "rev-vdW-DF2": -2.02, "r²SCAN+rVV10": -2.25, "optB88-vdW": -2.0, "RPBE": -1.66}, {"member": "γ-TiAl(110)", "rev-vdW-DF2": -1.11, "r²SCAN+rVV10": -1.14, "optB88-vdW": -1.17, "RPBE": -1.08}, {"member": "δ-Ni₂Si(100)", "rev-vdW-DF2": -1.22, "r²SCAN+rVV10": -1.38, "optB88-vdW": -1.2, "RPBE": -1.08}, {"member": "ε-TaN(10-11)", "rev-vdW-DF2": -2.13, "r²SCAN+rVV10": -2.38, "optB88-vdW": -2.2, "RPBE": -2.07}, {"member": "η₂-CuAl(001)", "rev-vdW-DF2": -1.97, "r²SCAN+rVV10": -2.04, "optB88-vdW": -2.07, "RPBE": -1.91}, {"member": "θ-CuAl₂(001)", "rev-vdW-DF2": -1.66, "r²SCAN+rVV10": -1.85, "optB88-vdW": -1.71, "RPBE": -1.57}, {"member": "θ-CuAl₂(101)", "rev-vdW-DF2": -1.68, "r²SCAN+rVV10": -2.06, "optB88-vdW": -1.71, "RPBE": -1.56}], "agreement": {"margin": 0.05, "all methods but RPBE": {"on_each_member's_sign": {"agree": 55, "disagree": 0}, "on_each_pair's_order": {"agree": 1289, "disagree": 49, "too_close_to_tell": 147}}, "all methods": {"on_each_member's_sign": {"agree": 55, "disagree": 0}, "on_each_pair's_order": {"agree": 1238, "disagree": 94, "too_close_to_tell": 153}}, "r²SCAN+rVV10 against rev-vdW-DF2": {"on_each_member's_sign": {"agree": 55, "disagree": 0}, "on_each_pair's_order": {"agree": 1334, "disagree": 25, "too_close_to_tell": 126}, "mean_difference": -0.201, "mean_absolute_difference_as_percent_of_the_mean_size": 12.1, "mean_absolute_difference_in_changes_between_members_as_percent_of_their_mean_size": 19.8}, "optB88-vdW against rev-vdW-DF2": {"on_each_member's_sign": {"agree": 55, "disagree": 0}, "on_each_pair's_order": {"agree": 1344, "disagree": 6, "too_close_to_tell": 135}, "mean_difference": 0.0116, "mean_absolute_difference_as_percent_of_the_mean_size": 2.9, "mean_absolute_difference_in_changes_between_members_as_percent_of_their_mean_size": 11.9}, "RPBE against rev-vdW-DF2": {"on_each_member's_sign": {"agree": 55, "disagree": 0}, "on_each_pair's_order": {"agree": 1292, "disagree": 43, "too_close_to_tell": 150}, "mean_difference": 0.166, "mean_absolute_difference_as_percent_of_the_mean_size": 10.6, "mean_absolute_difference_in_changes_between_members_as_percent_of_their_mean_size": 26.5}}}, {"quantity": "the barrier, as the rise from the reactants to the highest of them, the top and the products, in eV", "methods_and_checks": ["Plane-wave PAW DFT. rev-vdW-DF2 made the structures and vibrations, from starts that learned potentials proposed, and r²SCAN+rVV10, optB88-vdW and RPBE are single points on those structures. optB88-vdW is close kin to rev-vdW-DF2, so their agreement shows little, and RPBE has no dispersion, so it binds large fragments too weakly. A star marks what is adsorbed. Each fragment is alone in its cell on a clean face, where a film that grows is crowded and rough. Energies are electronic, with no zero-point energy unless they say so. Against 15 barriers of small molecules on Ru, Rh, Ir and NiAl, derived from measurements (three are those of functionals that match molecular beams, one of them RPBE), the mean absolute error was 0.41 eV (46% of the mean size) in rev-vdW-DF2, 0.50 (55%) in r²SCAN+rVV10, 0.35 (39%) in optB88-vdW and 0.16 (18%) in RPBE. On average rev-vdW-DF2 put the 7 from the gas 0.56 eV (77%) too low, the 5 splittings on the surface 0.29 eV (31%) too low and the 3 recombinations 0.28 eV (22%) too high. In rev-vdW-DF2, 29 differences between them of over 0.2 eV (0.87 on average) were 58% off, and 86% had the right sign. So rev-vdW-DF2 missed our pass mark (0.2 eV and 25%, with differences under 50% off and 85% right in sign). RPBE met it. Trends between faces are barely tested. No measured case had a halogen, a precursor or a large ligand, or was on Mo or a silicide."], "members": [{"member": "Al₃Sc(111)", "rev-vdW-DF2": 0.65, "r²SCAN+rVV10": 0.6, "optB88-vdW": 0.64, "RPBE": 0.79}, {"member": "Al₃Ta(110)", "rev-vdW-DF2": 0.53, "r²SCAN+rVV10": 0.65, "optB88-vdW": 0.5, "RPBE": 0.66}, {"member": "Al₃Ti(110)", "rev-vdW-DF2": 0.53, "r²SCAN+rVV10": 0.62, "optB88-vdW": 0.51, "RPBE": 0.69}, {"member": "C49-TiSi₂(021)", "rev-vdW-DF2": 0.55, "r²SCAN+rVV10": 0.63, "optB88-vdW": 0.56, "RPBE": 0.63}, {"member": "C54-TiSi₂(111)", "rev-vdW-DF2": 0.74, "r²SCAN+rVV10": 0.88, "optB88-vdW": 0.76, "RPBE": 0.74}, {"member": "C54-TiSi₂(131)", "rev-vdW-DF2": 0.35, "r²SCAN+rVV10": 0.45, "optB88-vdW": 0.39, "RPBE": 0.64}, {"member": "Co(0001)", "rev-vdW-DF2": 0.43, "r²SCAN+rVV10": 0.25, "optB88-vdW": 0.37, "RPBE": 0.36}, {"member": "CoAl(110)", "note": "The top has a moment, but r²SCAN+rVV10 would make the whole slab a magnet. So that method ran without spin, and its energy includes rev-vdW-DF2's change with spin, of -0.01 eV. The top had the program's warning on its electronic state: unconfirmed state.", "rev-vdW-DF2": 0.5, "r²SCAN+rVV10": 0.58, "optB88-vdW": 0.47, "RPBE": 0.45}, {"member": "CoSi(100)", "rev-vdW-DF2": 0.51, "r²SCAN+rVV10": 0.58, "optB88-vdW": 0.51, "RPBE": 0.67}, {"member": "CoSi₂(110)", "rev-vdW-DF2": 0.86, "r²SCAN+rVV10": 0.81, "optB88-vdW": 0.9, "RPBE": 1.1}, {"member": "CoSi₂(111)", "rev-vdW-DF2": 0.72, "r²SCAN+rVV10": 0.77, "optB88-vdW": 0.7, "RPBE": 0.75}, {"member": "CsCl-type RuSi(110)", "rev-vdW-DF2": 0.87, "r²SCAN+rVV10": 0.96, "optB88-vdW": 0.87, "RPBE": 1.05}, {"member": "Cu(111)", "rev-vdW-DF2": 0.64, "r²SCAN+rVV10": 0.44, "optB88-vdW": 0.62, "RPBE": 0.76}, {"member": "D0₂₃-ZrAl₃(110)", "r²SCAN+rVV10": 0.53, "optB88-vdW": 0.45, "RPBE": 0.54}, {"member": "HfSi(210)", "rev-vdW-DF2": 0.6, "r²SCAN+rVV10": 0.7, "optB88-vdW": 0.58, "RPBE": 0.83}, {"member": "Ir(111)", "rev-vdW-DF2": 0.51, "r²SCAN+rVV10": 0.5, "optB88-vdW": 0.59, "RPBE": 0.73}, {"member": "IrAl(110)", "rev-vdW-DF2": 0.84, "r²SCAN+rVV10": 0.95, "optB88-vdW": 0.83, "RPBE": 0.97}, {"member": "IrSi(011)", "rev-vdW-DF2": 0.53, "optB88-vdW": 0.56, "RPBE": 0.67}, {"member": "MnP-type RhSi(011)", "rev-vdW-DF2": 0.56, "r²SCAN+rVV10": 0.56, "optB88-vdW": 0.54, "RPBE": 0.67}, {"member": "Mo(110)", "rev-vdW-DF2": 0.25, "optB88-vdW": 0.26, "RPBE": 0.33}, {"member": "Mo(111)", "rev-vdW-DF2": 0.08, "r²SCAN+rVV10": 0.06, "optB88-vdW": 0.07, "RPBE": 0.21}, {"member": "Mo(321)", "rev-vdW-DF2": 0.09, "r²SCAN+rVV10": 0.1, "optB88-vdW": 0.08, "RPBE": 0.25}, {"member": "Mo₃Si(110)", "rev-vdW-DF2": 0.74, "r²SCAN+rVV10": 0.85, "optB88-vdW": 0.71, "RPBE": 0.88}, {"member": "Mo₅Si₃(110)", "rev-vdW-DF2": 0.72, "r²SCAN+rVV10": 0.68, "optB88-vdW": 0.66, "RPBE": 0.76}, {"member": "NbSi₂(10-12)", "rev-vdW-DF2": 0.63, "r²SCAN+rVV10": 0.76, "optB88-vdW": 0.68, "RPBE": 0.88}, {"member": "Ni(111)", "rev-vdW-DF2": 0.51, "r²SCAN+rVV10": 0.34, "optB88-vdW": 0.51, "RPBE": 0.66}, {"member": "NiAl(100)", "rev-vdW-DF2": 0.27, "r²SCAN+rVV10": 0.28, "optB88-vdW": 0.26, "RPBE": 0.4}, {"member": "NiAl(110)", "rev-vdW-DF2": 0.52, "r²SCAN+rVV10": 0.3, "optB88-vdW": 0.51, "RPBE": 0.54}, {"member": "NiSi(010)", "rev-vdW-DF2": 0.66, "r²SCAN+rVV10": 0.7, "optB88-vdW": 0.7, "RPBE": 0.88}, {"member": "NiSi(111)", "rev-vdW-DF2": 0.62, "r²SCAN+rVV10": 0.65, "optB88-vdW": 0.61, "RPBE": 0.76}, {"member": "NiSi₂(111)", "rev-vdW-DF2": 0.57, "r²SCAN+rVV10": 0.6, "optB88-vdW": 0.57, "RPBE": 0.76}, {"member": "Ni₂Al₃(10-11)", "r²SCAN+rVV10": 0.16, "optB88-vdW": 0.3, "RPBE": 0.42}, {"member": "Pt(111)", "rev-vdW-DF2": 0.61, "r²SCAN+rVV10": 0.56, "optB88-vdW": 0.68, "RPBE": 0.86}, {"member": "PtSi(011)", "rev-vdW-DF2": 0.42, "r²SCAN+rVV10": 0.45, "optB88-vdW": 0.4, "RPBE": 0.56}, {"member": "Rh(111)", "rev-vdW-DF2": 0.4, "r²SCAN+rVV10": 0.38, "optB88-vdW": 0.43, "RPBE": 0.56}, {"member": "RhAl(110)", "rev-vdW-DF2": 0.69, "r²SCAN+rVV10": 0.6, "optB88-vdW": 0.68, "RPBE": 0.8}, {"member": "Ru(0001)", "rev-vdW-DF2": 0.33, "r²SCAN+rVV10": 0.33, "optB88-vdW": 0.38, "RPBE": 0.54}, {"member": "ScSi(010)", "rev-vdW-DF2": 0.12, "r²SCAN+rVV10": 0.03, "optB88-vdW": 0.07, "RPBE": 0.14}, {"member": "TaSi₂(10-12)", "note": "I* moves an atom of the slab by 1.39 Å, so it doesn't simply lie on the face as that was cut.", "rev-vdW-DF2": 0.6, "r²SCAN+rVV10": 0.72, "optB88-vdW": 0.59, "RPBE": 0.77}, {"member": "TiN(100)", "rev-vdW-DF2": 0.29, "r²SCAN+rVV10": 0.05, "RPBE": 0.36}, {"member": "TiSi(210)", "rev-vdW-DF2": 0.72, "r²SCAN+rVV10": 0.83, "optB88-vdW": 0.71, "RPBE": 0.96}, {"member": "Ti₅Si₃(0001)", "note": "In DFT a rough band between a minimum of the reactants and one of the products showed no saddle above both, so the top is the highest minimum on it. CH3I* has no spin in r²SCAN+rVV10, which would make the slab a stronger magnet. Its energy includes rev-vdW-DF2's change with spin less the clean slab's, of -0.01 eV. CH3I* had the program's warning on its electronic state: unconfirmed state. CH3* has no spin in r²SCAN+rVV10, which would make the slab a stronger magnet. Its energy includes rev-vdW-DF2's change with spin less the clean slab's, of -0.03 eV. CH3* had the program's warning on its electronic state: unconfirmed state. I* has no spin in r²SCAN+rVV10, which would make the slab a stronger magnet. Its energy includes rev-vdW-DF2's change with spin less the clean slab's, of -0.03 eV. I* had the program's warning on its electronic state: unconfirmed state. The top has an imaginary mode, of 121i cm⁻¹, so a lower structure may lie near. The top has no spin in r²SCAN+rVV10, which would make the slab a stronger magnet. Its energy includes rev-vdW-DF2's change with spin less the clean slab's, of -0.03 eV. The top had the program's warning on its electronic state: unconfirmed state. ", "rev-vdW-DF2": 0.0, "r²SCAN+rVV10": 0.0, "optB88-vdW": 0.0, "RPBE": 0.0}, {"member": "W(110)", "rev-vdW-DF2": 0.28, "r²SCAN+rVV10": 0.26, "optB88-vdW": 0.3, "RPBE": 0.36}, {"member": "ZrSi₂(021)", "rev-vdW-DF2": 0.66, "r²SCAN+rVV10": 0.78, "optB88-vdW": 0.7, "RPBE": 0.9}, {"member": "hexagonal MoSi₂(10-11)", "note": "I* moves an atom of the slab by 0.85 Å, so it doesn't simply lie on the face as that was cut.", "rev-vdW-DF2": 0.61, "r²SCAN+rVV10": 0.66, "optB88-vdW": 0.62, "RPBE": 0.81}, {"member": "tetragonal MoSi₂(110)", "rev-vdW-DF2": 0.66, "r²SCAN+rVV10": 0.74, "optB88-vdW": 0.64, "RPBE": 0.85}, {"member": "tetragonal MoSi₂(112)", "r²SCAN+rVV10": 0.55, "optB88-vdW": 0.45, "RPBE": 0.57}, {"member": "tetragonal WSi₂(112)", "rev-vdW-DF2": 0.38, "r²SCAN+rVV10": 0.44, "optB88-vdW": 0.38, "RPBE": 0.5}, {"member": "β-Mo₂N(001)", "note": "The top has a moment in r²SCAN+rVV10 that differs from rev-vdW-DF2's by over 2 μB, so that energy may include the slab's own magnetism.", "r²SCAN+rVV10": 0.07, "RPBE": 0.34}, {"member": "γ-TiAl(110)", "rev-vdW-DF2": 0.61, "r²SCAN+rVV10": 0.71, "optB88-vdW": 0.59, "RPBE": 0.74}, {"member": "δ-Ni₂Si(100)", "rev-vdW-DF2": 0.51, "r²SCAN+rVV10": 0.53, "optB88-vdW": 0.48, "RPBE": 0.55}, {"member": "ε-TaN(10-11)", "rev-vdW-DF2": 0.47, "r²SCAN+rVV10": 0.48, "optB88-vdW": 0.44, "RPBE": 0.59}, {"member": "η₂-CuAl(001)", "rev-vdW-DF2": 0.45, "r²SCAN+rVV10": 0.51, "optB88-vdW": 0.42, "RPBE": 0.58}, {"member": "θ-CuAl₂(001)", "rev-vdW-DF2": 0.58, "r²SCAN+rVV10": 0.66, "optB88-vdW": 0.55, "RPBE": 0.71}, {"member": "θ-CuAl₂(101)", "rev-vdW-DF2": 0.61, "r²SCAN+rVV10": 0.58, "optB88-vdW": 0.61, "RPBE": 0.86}]}]}